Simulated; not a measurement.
{"reaction": "[Sn(OH)₆]²⁻ + H₂O₂ ⇌ [Sn(HO₂)(OH)₅]²⁻ + H₂O", "what": "Exchange of hydroxide, oxide or water for H₂O₂, to give Sn(IV) with 1 × peroxide, at a net charge of −2", "ligand": {"name": "peroxide", "as_a_neutral_molecule": "H₂O₂", "SMILES_without_its_movable_protons,_and_with_its_donors_numbered": "[O-:1][O-:2]"}, "about": "An equilibrium in water at 25 °C and infinite dilution, of the sort that decides what wet etches, cleans and polishes dissolve and keep in solution. A complex here has one central atom, and is given in its lowest form found, with whatever number of bound waters that has. Ions and ligands are crossed to fill series, so many of these species would really precipitate, polymerise or react further, or form too slowly to be seen, and none of that is considered.", "series": ["Exchange of hydroxide, oxide or water for H₂O₂, to give M(IV) with 1 × peroxide, at a net charge of −2", "Exchange of hydroxide, oxide or water for L, with a charge of 0, to give Sn(IV) with 1 × L, at a net charge of −2", "Exchange of hydroxide, oxide or water for H₂O₂, to give Sn(IV) with n × peroxide, at a net charge of −2", "Exchange of hydroxide, oxide or water for H₂O₂, to give Sn(IV) with 1 × peroxide, at a net charge of q"], "method": {"solvent": "There are two models of the water, both inside a continuum. The fuller one gives each solute 12 explicit outer waters, beyond any that are bound to its centre. The other has no outer waters. The continuum has no hydrogen bonds, and hydrates small or highly charged ions too weakly, so without outer waters a reaction that neutralises charge is often too favourable by many powers of ten.", "structures": "The learned potential OrbMol-v2, with a cheap continuum and corrections from DFT, searched the number of bound waters, the donors, the protons' places, the shape and the conformation. The lowest forms were then relaxed in B3LYP-D4 by PySCF, in C-PCM water with SMD's radii, with def2-SVP on H to F, def2-TZVP on heavier atoms (less the main groups' f functions), and diffuse functions on N, chalcogens and halogens. They were ranked by their free energy in ωB97M-V, the main method, less 8 kJ/mol for each bound water, which is our estimate of its gain from outer waters. The lowest was given outer waters, as were any close second and any likely form with one or two more bound waters, which may last only among outer ones. The lowest of those was then taken, by that method and the potential's vibrations, or by DFT's own where those were in doubt. It's used in every method. The model with no outer waters uses the form from which that cluster was begun, which needn't be its own lowest. Except under its clusters, a species is described below as it is with no outer waters.", "outer_waters": "The learned potential searched about 250 arrangements of the outer waters on that form, and B3LYP-D4 relaxed the whole of the likeliest cluster in which the solute keeps its protons and ligands. Its vibrations are from one-sided differences of DFT's forces, less the potential's estimate of their anharmonic error. A solute X has the chemical potential of X(H₂O)₁₂, less that of (H₂O)₁₂ at a twelfth of the liquid's concentration. One minimum so stands for the liquid's many arrangements. Bound waters may come off as it relaxes, which leaves more than 12 outer ones, and those further ones are subtracted at water's own chemical potential. The solute's conformation isn't searched again among the waters, so it may keep an inner hydrogen bond that they would really open. A free ligand, or an ion with only water's ligands, usually has the mean of two or three independent searches. Any CCSD(T) value with outer waters is ωB97M-V's, plus what CCSD(T) changes in the reaction without them, in which each proton is for this counted as H₃O⁺ less H₂O. There is none if a species has another form among the waters.", "free_energies": "All methods share the terms for nuclear motion: a rigid rotor with B3LYP-D4's unscaled harmonic vibrations, from differences of its forces, with Grimme's free-rotor entropy for modes under about 100 cm⁻¹. Small imaginary wavenumbers, which waters' nearly free turns often give, count as real. The terms include the spin's multiplicity and the symmetry number, which for a complex and its clusters is that of its donors on the nearest ideal polyhedron, halved if it's chiral and its ligand isn't. A linear complex has the whole molecule's, if that is larger. Other forms, conformers and orbital degeneracy aren't counted. Solutes are at 1 mol/L, and water is the pure liquid.", "energies": "Final energies are single points by PySCF, in the def2-TZVPD basis with density fitting, in SMD's continuum of water at 25 °C, with SMD18's radii for Br and I and at least 2 Å for each metal. Elements past Kr have def2's scalar-relativistic core potentials, and there is no other relativity, no spin–orbit coupling and no counterpoise correction. The second continuum is C-PCM, with 1.2 times the van der Waals radii (1.32 Å for H, and at least 2.4 Å for metals) and no surface tensions. The values in a vacuum are on the same structures. There most ions with two or more negative charges don't bind their last electrons, which only the basis holds in. CCSD(T) is a composite estimate of its basis limit in a vacuum, with ωB97M-V's solvation energy added: Hartree–Fock in quadruple zeta, MP2's correlation extrapolated from triple and quadruple zeta (both by PySCF), and Psi4's DLPNO-CCSD(T) less its local MP2 in triple zeta, with its normal cut-offs, but for a tight one on pairs and looser ones on triples. The bases are jun-cc-pV(n+d)Z for H, B to F and Al to Cl, cc-pwCVnZ for the d block, and aug-cc-pwCVnZ less its highest diffuse shell for the heavier p block, with core potentials from Cu on. The d block's outer cores and the heavier p block's d shells are correlated, and other cores are frozen. On 14 small reactions of ours, the local approximation was 0.014 eV (0.6% of their mean size) from canonical CCSD(T) on average, and at most 0.04 eV (3%), and bound every complex a little too weakly.", "water": "With outer waters, a water molecule's chemical potential is the step from (H₂O)₁₂ to (H₂O)₁₃, by the means of about 16 searches of each. Without them, it's that of one molecule in the continuum, at 55.34 mol/L.", "properties": "Charges, spins and Wiberg's bond orders are of ωB97M-V's orbitals in SMD, in intrinsic atomic orbitals that are built on the free atoms' Hartree–Fock orbitals. The frontier levels are that calculation's too, where the lowest empty one is often a diffuse state, and the dipole is about the centre of mass.", "tests": "Of 464 species that were searched again with twice the starts, 13 came out over 14 kJ/mol lower with outer waters, which is 2.5 powers of ten in a constant, and 13 as much higher. The largest fall was 25 kJ/mol. Of 925 searches of outer waters on ions that had several, 1 ended over 25 kJ/mol above their middle one, or the lower of two. Such a stray is left out, but wouldn't be noticed in a complex with a ligand, which nearly always has only one. In 189 reactions with no outer waters, ωB97M-V/def2-QZVPPD was 2.9 kJ/mol from the main method on average (4.2% of their free energies' mean size). In 189 reactions with no outer waters, ωB97M-V by Psi4 was 0.9 kJ/mol from the main method on average (1.3% of their free energies' mean size).", "runs": "The runs below include those on rival forms, whose warnings needn't apply to the forms that are used."}, "results": [{"model": "with 12 outer waters", "equation": "[Sn(OH)₆]²⁻ + H₂O₂ ⇌ [Sn(HO₂)(OH)₅]²⁻ + H₂O", "known_error": "We found too few measured constants of this sort to check it. As a rough guide, this is the check of our binding constants. Against 553 binding constants that were measured, or follow from measured constants, ωB97M-V's values with 12 outer waters were 2.5 powers of ten off on average (50% of their mean size), with a mean error of +1.8.", "scatter": "Independent searches of one solute's outer waters scatter by about 6 kJ/mol, which here is a standard deviation of about 1.3 in the value.", "log₁₀ K of exchange": {"ωB97M-V": 2.5, "PBE0-D3(BJ)": 2.8, "r²SCAN-D4": 2.7, "CCSD(T)": 2.9}, "agreement": "The 4 methods agree in sign, and span 0.4, or 16% of ωB97M-V's value. They share the structures and the model of the water, whose errors aren't in that spread."}, {"model": "with no outer waters", "equation": "[Sn(OH)₆]²⁻ + H₂O₂ ⇌ [Sn(HO₂)(OH)₅]²⁻ + H₂O", "known_error": "We found too few measured constants of this sort to check it. As a rough guide, this is the check of our binding constants. Against 553 binding constants that were measured, or follow from measured constants, ωB97M-V's values with no outer waters were 9.3 powers of ten off on average (185% of their mean size), with a mean error of +9.3.", "log₁₀ K of exchange": {"ωB97M-V": 2.2, "PBE0-D3(BJ)": 2.6, "r²SCAN-D4": 3.3, "LC-ωPBE-D3(BJ)": 2.1, "CCSD(T)": 2.5}, "agreement": "The 5 methods agree in sign, and span 1.2, or 55% of ωB97M-V's value. They share the structures and the model of the water, whose errors aren't in that spread.", "in_another_continuum": {"ωB97M-V in C-PCM": 3.6}}], "free_energy's_parts_kJ_per_mol": {"ωB97M-V energy in a vacuum": -65.3, "ωB97M-V SMD solvation": 39.6, "B3LYP-D4 nuclear motion, with spin and symmetry": 13.4, "total with no outer waters": -12.4, "ωB97M-V change to the model with outer waters": -2.1, "total with 12 outer waters": -14.5}, "species": [{"species": "[Sn(OH)₆]²⁻", "spin": "singlet", "coordination_number": 6, "shape": "octahedral", "bonds_to_the_centre": [{"donor": "OH", "B3LYP-D4_lengths_Å": [2.088, 2.088, 2.088, 2.101, 2.101, 2.102], "ωB97M-V_bond_orders": [0.5, 0.5, 0.5, 0.49, 0.49, 0.49]}], "ωB97M-V_charges_e": {"Sn": 1.9, "OH, on average": -0.65}, "most_positive_proton": {"on": "O", "ωB97M-V_charge_e": 0.371, "B3LYP-D4_bond_length_Å": 0.969}, "ωB97M-V_levels_eV": {"highest filled": -9.989, "lowest empty": 0.61}, "ωB97M-V_dipole_D": 6.1, "ωB97M-V_SMD_solvation_energy_kJ_per_mol": -931.0, "CCSD_T1_diagnostic": 0.016, "B3LYP-D4_zero_point_energy_kJ_per_mol": 197.1, "B3LYP-D4_symmetric_stretch_of_the_bonds_to_the_centre_cm⁻¹": 502, "symmetry_number": 24, "searched": {"relaxations by the learned potential": 264, "constitutions ranked by DFT": 5, "forms that DFT began to relax": 5}, "its_clusters_with_outer_waters": [{"hydrogen_bonds_given_to_the_outer_waters": 6, "hydrogen_bonds_taken_from_them": 10, "ωB97M-V_charge_on_them_e": -0.72, "B3LYP-D4_bonds_to_the_centre_Å": {"OH": [2.075, 2.079, 2.095, 2.101, 2.102, 2.108]}, "ωB97M-V_chemical_potential_less_that_with_no_outer_waters_kJ_per_mol": -36.4}, {"hydrogen_bonds_given_to_the_outer_waters": 5, "hydrogen_bonds_taken_from_them": 10, "ωB97M-V_charge_on_them_e": -0.75, "B3LYP-D4_bonds_to_the_centre_Å": {"OH": [2.063, 2.078, 2.1, 2.107, 2.107, 2.112]}, "ωB97M-V_chemical_potential_less_that_with_no_outer_waters_kJ_per_mol": -35.8}, {"hydrogen_bonds_given_to_the_outer_waters": 6, "hydrogen_bonds_taken_from_them": 10, "ωB97M-V_charge_on_them_e": -0.72, "B3LYP-D4_bonds_to_the_centre_Å": {"OH": [2.079, 2.08, 2.092, 2.097, 2.098, 2.111]}, "ωB97M-V_chemical_potential_less_that_with_no_outer_waters_kJ_per_mol": -33.5}]}, {"species": "H₂O₂", "spin": "singlet", "the_ligands'_movable_protons_are_on": {"O": 2}, "most_positive_proton": {"on": "O", "ωB97M-V_charge_e": 0.427, "B3LYP-D4_bond_length_Å": 0.975}, "ωB97M-V_most_negative_donor's_charge_e": -0.43, "ωB97M-V_levels_eV": {"highest filled": -11.226, "lowest empty": 1.436}, "ωB97M-V_dipole_D": 2.77, "ωB97M-V_SMD_solvation_energy_kJ_per_mol": -37.8, "CCSD_T1_diagnostic": 0.012, "B3LYP-D4_zero_point_energy_kJ_per_mol": 68.7, "symmetry_number": 2, "searched": {"relaxations by the learned potential": 88, "constitutions ranked by DFT": 1, "forms that DFT began to relax": 1}, "its_clusters_with_outer_waters": [{"hydrogen_bonds_given_to_the_outer_waters": 2, "hydrogen_bonds_taken_from_them": 3, "ωB97M-V_charge_on_them_e": 0.06, "ωB97M-V_chemical_potential_less_that_with_no_outer_waters_kJ_per_mol": 17.4}, {"hydrogen_bonds_given_to_the_outer_waters": 2, "hydrogen_bonds_taken_from_them": 3, "ωB97M-V_charge_on_them_e": 0.05, "ωB97M-V_chemical_potential_less_that_with_no_outer_waters_kJ_per_mol": 14.0}, {"hydrogen_bonds_given_to_the_outer_waters": 2, "hydrogen_bonds_taken_from_them": 3, "ωB97M-V_charge_on_them_e": 0.04, "ωB97M-V_chemical_potential_less_that_with_no_outer_waters_kJ_per_mol": 11.1}]}, {"species": "[Sn(HO₂)(OH)₅]²⁻", "spin": "singlet", "coordination_number": 6, "shape": "octahedral", "opposite_each_other": ["O of HO₂ and OH", "OH and OH", "OH and OH"], "bonds_to_the_centre": [{"donor": "O of HO₂", "B3LYP-D4_lengths_Å": [2.158], "ωB97M-V_bond_orders": [0.43]}, {"donor": "OH", "B3LYP-D4_lengths_Å": [2.071, 2.073, 2.075, 2.088, 2.116], "ωB97M-V_bond_orders": [0.53, 0.52, 0.52, 0.51, 0.46]}], "ωB97M-V_charges_e": {"Sn": 1.9, "HO₂": -0.78, "OH, on average": -0.62}, "the_ligands'_movable_protons_are_on": {"O": 1}, "most_positive_proton": {"on": "O", "ωB97M-V_charge_e": 0.379, "B3LYP-D4_bond_length_Å": 0.969}, "ωB97M-V_levels_eV": {"highest filled": -8.775, "lowest empty": 0.635}, "ωB97M-V_dipole_D": 6.5, "ωB97M-V_SMD_solvation_energy_kJ_per_mol": -898.4, "CCSD_T1_diagnostic": 0.016, "B3LYP-D4_zero_point_energy_kJ_per_mol": 210.3, "symmetry_number": 4, "searched": {"relaxations by the learned potential": 396, "constitutions ranked by DFT": 25, "forms that DFT began to relax": 8}, "B3LYP-D4_harmonic_wavenumbers_cm⁻¹": "48 122 140 147 160 180 188 192 199 210 219 222 235 257 297 322 407 420 466 477 488 511 746 760 764 784 801 818 909 1494 3177 3795 3796 3800 3802 3809", "B3LYP-D4_atoms_Å": "Sn 0.000 0.000 0.000; O 0.225 0.390 2.111; O -0.913 1.133 2.667; O -1.797 1.099 0.200; O 1.897 -0.825 0.133; O 0.957 1.763 -0.513; O -0.955 -1.807 0.426; O -0.298 -0.415 -2.011; H -2.553 0.504 0.081; H 0.297 2.453 -0.672; H -1.476 1.258 1.852; H -0.746 -1.270 -2.100; H 1.819 -1.762 0.365; H -1.008 -1.911 1.388", "its_clusters_with_outer_waters": [{"hydrogen_bonds_given_to_the_outer_waters": 2, "hydrogen_bonds_taken_from_them": 11, "ωB97M-V_charge_on_them_e": -0.73, "B3LYP-D4_bonds_to_the_centre_Å": {"O of HO₂": [2.149], "OH": [2.064, 2.078, 2.085, 2.09, 2.106]}, "ωB97M-V_chemical_potential_less_that_with_no_outer_waters_kJ_per_mol": -32.2}], "the_first_cluster's_B3LYP-D4_atoms_Å": "Sn 0.000 0.000 0.000; O 0.019 0.144 2.144; O -0.700 1.321 2.619; O -1.504 1.465 0.159; O 1.586 -1.316 0.260; O 1.346 1.589 -0.180; O -1.372 -1.568 0.072; O -0.030 -0.106 -2.061; H -2.388 1.050 0.192; H 0.942 2.272 -0.738; H -1.138 1.628 1.768; H -0.737 -0.693 -2.367; H 1.488 -2.035 -0.388; H -1.306 -2.040 0.934; O 1.669 -0.553 4.154; H 2.480 -0.048 3.915; H 1.024 -0.265 3.457; O 4.101 -0.517 0.846; H 3.190 -0.859 0.649; H 4.215 0.186 0.168; O 0.028 2.344 -3.261; H -0.002 1.440 -2.857; H -0.417 2.910 -2.594; O -1.242 3.754 -1.166; H -2.122 4.070 -1.418; H -1.402 2.908 -0.657; O -0.028 -3.515 -1.314; H 0.058 -4.249 -0.689; H -0.576 -2.841 -0.833; O 1.749 2.760 2.217; H 0.925 2.444 2.636; H 1.660 2.377 1.302; O 3.863 1.483 -1.093; H 2.916 1.535 -0.781; H 4.248 2.342 -0.866; O 1.583 -2.819 2.533; H 1.715 -2.132 3.227; H 1.606 -2.288 1.694; O -3.750 -0.356 0.656; H -2.956 -0.884 0.385; H -3.611 -0.220 1.618; O 3.738 1.017 3.121; H 3.074 1.684 2.824; H 3.902 0.465 2.317; O -1.142 -3.056 2.474; H -1.366 -3.981 2.293; H -0.152 -3.041 2.542; O -3.042 0.031 3.381; H -3.600 0.644 3.882; H -2.205 0.526 3.219"}], "run_times": ["a search by a learned potential (OrbMol-v2, with a cheap continuum), with single points by B3LYP-D4 in C-PCM water in PySCF, 4 runs (3 to 14 atoms): 18 to 123 s each on 8 vCPUs (AMD EPYC, Intel Xeon).", "relaxation of the likeliest forms by B3LYP-D4 in C-PCM water, in PySCF, 3 runs (13 to 14 atoms): 133 to 207 s each on 8 vCPUs (AMD EPYC).", "a search by a learned potential (OrbMol-v2, with a cheap continuum), with single points and forces by B3LYP-D4 in C-PCM water in PySCF, 3 runs (13 to 14 atoms): 128 to 225 s each on 8 vCPUs (AMD EPYC).", "relaxation of the likeliest forms by B3LYP-D4 in C-PCM water, in PySCF, 2 runs (3 to 4 atoms): 17 to 22 s each on 4 vCPUs (AMD EPYC).", "vibrations by B3LYP-D4 in C-PCM water, in PySCF, 2 runs (3 to 4 atoms): 5 to 9 s each on 4 vCPUs (AMD EPYC).", "def2-TZVPD single points in PySCF, in four functionals in SMD water, and in ωB97M-V also in C-PCM and a vacuum, 9 runs (3 to 14 atoms): 11 to 282 s each on 4 vCPUs (AMD EPYC).", "vibrations by B3LYP-D4 in C-PCM water, in PySCF, 2 runs (13 to 14 atoms): 118 to 144 s each on 16 vCPUs (AMD EPYC).", "a search of outer waters by a learned potential (OrbMol-v2, with a cheap continuum), 7 runs (40 to 50 atoms): 629 to 1,103 s each on 32 vCPUs (AMD EPYC, Intel Xeon).", "relaxation with outer waters by B3LYP-D4 in C-PCM water, in PySCF, 7 runs (40 to 50 atoms): 251 to 863 s each on 16 vCPUs (AMD EPYC).", "vibrations with outer waters by B3LYP-D4 in C-PCM water, in PySCF, 11 runs (40 to 50 atoms): 796 to 1,758 s each on 32 vCPUs (AMD EPYC, Intel Xeon).", "def2-TZVPD single points in PySCF, in three functionals in SMD water, 4 runs (49 to 50 atoms): 842 to 980 s each on 16 vCPUs (AMD EPYC, Intel Xeon).", "def2-TZVPD single points in PySCF, in three functionals in SMD water, 3 runs (40 atoms): 822 to 1,223 s each on 8 vCPUs (AMD EPYC)."]}